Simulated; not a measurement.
{"formula": "DyZn2", "space_group": "Imma", "property": "orbital make-up of the electronic states", "method": {"name": "r²SCAN, with Löwdin's projections of the states", "program": "our DFT code", "known_error": "In our tests on 61 crystals, our DFT code and VASP agreed within 0.05 eV on a centre and 1 point on a share nine times in ten, but another choice of orbitals often changes a share by 10 to 60% of itself, and typically moves a centre by 0.1 eV, or by 0.3 for an early metal's d and 0.7 for a metal's p."}, "notes": ["Our DFT code projects the states on free atoms' orbitals, made orthogonal by Löwdin's method, and our own script averages over energy, so counts and shares are approximate.", "A shell's centre is the mean energy of the middle 80% of its filled states, over all its element's atoms, and its marks are the means around their 10% and 90% points. Its count includes its share of the bonds, so a formally empty shell has one too.", "In our tests against measurement (in arXiv:1505.05245 and arXiv:2007.11150), r²SCAN put the d states of Zn and Cd 1.6 to 3.2 eV too high.", "Energies are from the Fermi level, and states are counted down to −17 eV. A shell may have gaps between its marks, so its centre is a mean and needn't be a level. Weight in a distant band can pull a mark far out, and the centre too.", "Densities of states are of both spins, and are converged to about 5%, except beside narrow peaks and in dips. Those at the Fermi level are averaged over about 0.1 eV, so beside a steep edge they take in its tail.", "The rest of the states lies in shells that aren't named, such as most elements' outer s, or in no orbital, as between the atoms. Most metals' empty p shells aren't projected on, so their neighbours' counts and shares take in part of that weight.", "The d shell of Dy is wide enough to take in part of the neighbours' states, so its weight in the filled states and at the Fermi level can be too high.", "The remaining notes are on the crystal's structure and ground state.", "Dy is calculated as trivalent, with its 4f electrons held in the core, so their moment and levels are left out. Its PAW file is pslibrary's, regenerated with an added f projector that was set by agreement with VASP."], "caution": "The crystal's structure or ground state is in some doubt; see the notes after the results.", "structure": {"cell": {"a": 4.422, "b": 7.06, "c": 7.497}, "sites": [["Dy", "4e", 0, 0.25, 0.0284], ["Zn", "8h", 0, 0.0433, 0.6659]], "relaxed_in": "r²SCAN", "starting_structure": "a calculated one from the Materials Project"}, "values": {"filled_shells": {"Dy 5d": {"electrons_per_atom": 2.7, "centre_eV": -1.93, "lower_mark_eV": -5.7, "upper_mark_eV": -0.2}, "Zn 3d": {"electrons_per_atom": 9.9, "centre_eV": -7.24, "lower_mark_eV": -7.6, "upper_mark_eV": -6.8}}, "states_at_the_fermi_level_per_eV_per_atom": 0.54, "mean_states_per_eV_per_atom_in_ranges_from_the_fermi_level": {"−1.5 to 0 eV": 0.6, "−0.3 to 0 eV": 0.7, "0 to 0.3 eV": 0.5, "0 to 1.5 eV": 0.48}, "shares_at_the_fermi_level_percent": {"Dy 5d": 65, "Zn 3d": 1, "the rest": 33}, "states_at_the_fermi_level_per_eV_per_atom_of_its_element": {"Dy 5d": 1.05, "Zn 3d": 0.012}}, "ground_state": {"method": "r²SCAN", "program": "our DFT code", "energy_above_hull_meV_per_atom": 0, "magnetic_order_without_4f_moments": "none"}, "notes_on_the_results": {"notes": ["Within 1.5 eV of the Fermi level the density of states, per eV and atom and averaged over about 0.1 eV, is highest (0.79) at +0.60 eV. It stays above half of that from −1.43 to +1.08 eV. Within 1.5 eV of the Fermi level it is lowest (0.28) at +1.35 eV.", "The remaining notes are on the crystal's structure and ground state.", "Learned potentials relaxed some other structures of this formula and put them higher, and DFT didn't calculate them, so one may still be lower."]}, "run_times": {"this_property": ["Our DFT code, r²SCAN single point with density of states (6 atoms, 9×9×9 k-mesh, 17×17×17 k-mesh for the density of states): 24 s on 16 vCPUs (AMD EPYC)."]}}